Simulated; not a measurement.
{"material": "amorphous SiO₂/largely crystalline HfO₂ with an oxide layer of 75% Ca and 25% Nb", "family": "dipole layers between amorphous silica and largely crystalline hafnia", "design": {"dopant": "Nb", "codopant": "Ca", "share": 75}, "added_cations_1e14_per_cm2": {"Ca": 5.44, "Nb": 1.81}, "method": "Learned potentials made this structure. NEP89 quenched the two films, and PET-MAD relaxed them, and then, with every mass set to 25 u, melted the middle of the stack at 5000 K, held it at 3200 K for 4.5 ps, cooled it to 1400 K in 9 ps and then to 100 K, and relaxed it. r²SCAN at 500 eV (PAW, Γ point, dipole correction) then relaxed it for up to 12 steps, towards 0.12 eV/Å. Atoms tagged 0 stayed where the potentials put them, and those tagged 2 moved as one body. The undoped stacks' and crystalline oxides' values were calculated beforehand in the DFT code, with the same PAW files. A threshold shift is the vacuum step of a blank, which is the same stack with a layer of HfO₂, less this stack's.", "check_against_measurements": "This method missed its check: for six elements, differences between mean shifts were 0.32 V off, where 0.25 was allowed and predicting no change gives 0.44. That supports a large change's direction, and not its size. The other quantities are unchecked. No measured shift was compared for Ca. No measured shift was compared for Nb.", "limits": "There is no silicon channel, gate metal or fixed charge, and the layer was put at the interface by hand. The potentials have no explicit long-range electrostatics. PET-MAD's energies favour large dipoles more than r²SCAN's do, so it probably exaggerates differences between layers. The slab's free faces can set its gap. The melt's height is fixed by an assumed volume for each oxide, which the added thickness mostly repeats.", "note": "This is one small glass. Its step scatters from glass to glass by 0.6 to 1.2 V, depending on the layer, so only the mean of many is a prediction. A state's shares are as the DFT code divides it among the atoms, and another division would give other shares.", "zero_of_the_shifts": "The blank only adds HfO₂ to HfO₂, which should shift nothing, yet its vacuum step lies 0.26 ± 0.05 V from that of the stack with no layer, for an unknown cause. So the zero of these shifts is unsure by about that much, and those from the blank were mostly more negative than the measured ones.", "threshold_shift_of_all_cells_V": {"mean": -0.777, "standard_error": 0.077, "cells": 128, "mean_from_the_stack_with_no_layer": -0.513}, "r2SCAN": {"vacuum_step_hafnia_less_silica_eV": -1.116, "slab_gap_eV": 4.53, "highest_filled_state_shares": {"Si": 0.0, "O": 0.95, "Hf": 0.05, "Ca": 0.0, "Nb": 0.0}, "lowest_empty_state_shares": {"Si": 0.0, "O": 0.39, "Hf": 0.61, "Ca": 0.0, "Nb": 0.0}, "threshold_shift_V": -1.189, "largest_force_left_eV_per_angstrom": 0.213, "dopants": {"Ca": {"effective_coordination_number": 4.9, "oxygen_bond_angstrom": 2.349, "share_of_its_oxygens_on_Si": 0.41, "share_of_its_oxygens_on_Hf": 0.59}, "Nb": {"effective_coordination_number": 4.16, "oxygen_bond_angstrom": 1.882, "share_of_its_oxygens_on_Si": 0.5, "share_of_its_oxygens_on_Hf": 0.1}}, "Si_O_Si_bridges": 42, "oxygens_on_one_Si": 12, "O_O_bonds": 0}, "structure_from_the_learned_potentials": {"cell_angstrom": [10.5, 10.5, 29.0], "elements": "Si O Si Si Si O O Si O O Si O O O O O Si O Si O O O O Si O Si Si O O O O Si O O O Si Si Si O O O Si Si Si Si O Si O O O O O O Si O O Si O O O O O O O O O Si O O Si O O Hf Hf O O O O Hf O Hf O O O O O O O Hf O O O O Hf Hf O O O Hf Hf O O Hf Hf O O O Hf O O O O O O O Hf Hf O Hf O O O O O O O O Hf O Hf O Hf Hf O O Hf O Hf O Hf O Hf Hf O Ca Ca Nb Ca Nb O Ca O O O Ca O O O O O Ca O O", "tags": "0001010000011000011101010110001101000011101101101010110000110100111010112122212111221112112122221221222122112211222122111122111212112112212211111111111111111111111", "positions_angstrom": [[4.517, 4.554, 6.284], [3.075, 4.313, 6.977], [4.161, 9.939, 6.301], [6.235, 6.209, 12.953], [8.043, 7.101, 6.366], [4.03, 0.987, 10.393], [4.951, 3.144, 5.627], [3.866, 0.668, 8.782], [1.1, 3.578, 8.644], [8.564, 9.489, 8.732], [5.426, 1.963, 6.644], [7.208, 3.384, 10.228], [0.693, 4.531, 12.792], [9.339, 2.092, 8.372], [1.422, 2.11, 6.536], [8.844, 5.83, 5.77], [1.598, 0.598, 7.117], [6.01, 9.081, 10.29], [4.038, 2.405, 11.267], [5.662, 5.659, 14.382], [9.036, 8.365, 6.428], [1.463, 9.078, 13.253], [6.899, 2.22, 7.21], [0.261, 8.556, 14.302], [2.257, 0.732, 8.596], [5.223, 8.882, 11.719], [7.592, 9.622, 10.068], [7.51, 6.721, 7.864], [4.508, 1.939, 7.998], [8.569, 0.456, 6.475], [9.354, 8.844, 13.52], [8.834, 7.777, 12.363], [5.689, 4.797, 7.391], [1.069, 1.876, 13.635], [2.621, 10.382, 6.082], [6.006, 6.187, 8.163], [9.541, 4.578, 6.486], [8.461, 1.982, 6.991], [3.534, 8.948, 11.595], [5.92, 5.798, 9.732], [7.372, 0.664, 10.409], [9.264, 9.726, 7.265], [1.652, 3.206, 12.991], [2.488, 4.428, 15.507], [1.624, 3.633, 7.091], [2.431, 2.676, 11.619], [6.022, 4.366, 10.535], [5.227, 0.574, 5.829], [5.406, 7.306, 12.131], [0.638, 4.596, 6.226], [8.331, 8.669, 11.156], [5.017, 7.252, 7.442], [0.392, 9.02, 15.809], [2.795, 8.132, 12.821], [9.304, 4.631, 8.119], [4.519, 5.859, 5.293], [5.155, 7.275, 5.816], [0.322, 10.137, 7.31], [4.836, 2.302, 12.662], [5.631, 9.821, 12.985], [6.736, 7.377, 5.432], [10.052, 6.819, 11.833], [4.384, 8.617, 5.394], [4.37, 9.854, 7.94], [0.351, 6.874, 14.213], [9.838, 3.49, 10.571], [0.7, 6.136, 12.752], [8.979, 3.137, 5.969], [6.052, 7.497, 17.828], [10.008, 3.449, 9.004], [2.834, 3.875, 13.946], [7.744, 6.794, 13.054], [3.81, 2.838, 22.187], [1.887, 6.485, 19.612], [9.054, 1.427, 21.702], [3.812, 1.466, 23.661], [2.063, 3.956, 21.885], [0.256, 0.028, 19.772], [0.312, 2.841, 22.182], [7.32, 2.479, 20.016], [5.616, 1.1, 19.61], [5.0, 5.121, 18.304], [5.559, 1.427, 21.701], [3.808, 6.725, 23.632], [2.074, 2.342, 17.974], [0.266, 7.857, 19.996], [9.013, 10.308, 17.895], [2.066, 9.212, 21.873], [5.825, 6.473, 19.515], [5.466, 2.304, 18.026], [7.311, 4.286, 23.706], [0.267, 5.256, 19.893], [3.807, 4.283, 23.707], [0.314, 8.096, 22.153], [5.559, 5.434, 23.271], [9.059, 3.953, 21.89], [9.331, 2.504, 18.0], [3.817, 9.522, 23.691], [9.064, 0.171, 23.279], [0.194, 9.16, 18.255], [5.559, 3.954, 21.895], [0.313, 4.286, 23.7], [7.314, 8.092, 22.157], [3.866, 3.489, 18.212], [0.31, 6.726, 23.625], [5.556, 6.681, 21.679], [3.77, 2.642, 20.056], [9.105, 6.377, 19.45], [5.568, 9.21, 21.876], [2.063, 6.685, 21.675], [3.7, 0.05, 19.868], [5.483, 9.999, 18.271], [7.308, 1.468, 23.663], [0.315, 9.523, 23.691], [0.313, 1.467, 23.652], [9.019, 1.24, 19.534], [3.815, 8.093, 22.155], [7.308, 6.726, 23.634], [5.15, 3.594, 14.202], [3.965, 8.709, 16.462], [6.386, 9.834, 15.621], [7.425, 5.298, 19.54], [9.055, 6.682, 21.676], [7.318, 9.522, 23.696], [9.133, 7.78, 17.941], [1.125, 3.814, 16.103], [7.363, 10.495, 19.778], [2.062, 5.434, 23.264], [1.985, 10.267, 17.92], [7.308, 2.839, 22.188], [0.384, 2.572, 20.054], [7.341, 9.095, 18.283], [9.06, 5.433, 23.266], [1.797, 7.694, 18.013], [7.391, 7.874, 19.989], [5.566, 0.171, 23.28], [2.067, 1.429, 21.7], [0.4, 3.778, 18.335], [9.063, 9.211, 21.874], [2.066, 0.172, 23.277], [3.817, 7.573, 19.839], [1.99, 1.138, 19.614], [3.64, 9.107, 18.385], [2.29, 4.918, 18.434], [7.211, 0.839, 14.102], [1.416, 0.474, 11.711], [8.575, 2.054, 11.091], [4.622, 6.517, 16.257], [4.683, 9.659, 14.974], [9.549, 5.18, 17.723], [1.652, 1.24, 15.874], [3.79, 8.084, 14.058], [6.089, 4.779, 12.165], [6.483, 2.714, 15.118], [0.474, 6.456, 16.448], [8.202, 2.267, 12.812], [2.17, 6.708, 12.345], [9.939, 0.806, 11.116], [2.533, 5.998, 15.621], [3.72, 0.689, 15.064], [7.369, 3.663, 17.939], [3.942, 3.823, 16.057], [4.56, 3.644, 10.39]]}, "structure_after_r2SCAN": {"cell_angstrom": [10.5, 10.5, 29.0], "elements": "Si O Si Si Si O O Si O O Si O O O O O Si O Si O O O O Si O Si Si O O O O Si O O O Si Si Si O O O Si Si Si Si O Si O O O O O O Si O O Si O O O O O O O O O Si O O Si O O Hf Hf O O O O Hf O Hf O O O O O O O Hf O O O O Hf Hf O O O Hf Hf O O Hf Hf O O O Hf O O O O O O O Hf Hf O Hf O O O O O O O O Hf O Hf O Hf Hf O O Hf O Hf O Hf O Hf Hf O Ca Ca Nb Ca Nb O Ca O O O Ca O O O O O Ca O O", "tags": "0001010000011000011101010110001101000011101101101010110000110100111010112122212111221112112122221221222122112211222122111122111212112112212211111111111111111111111", "positions_angstrom": [[4.517, 4.554, 6.284], [3.075, 4.313, 6.977], [4.161, 9.939, 6.301], [6.43, 6.07, 12.899], [8.043, 7.101, 6.366], [4.116, 0.862, 10.376], [4.951, 3.144, 5.627], [3.866, 0.668, 8.782], [1.1, 3.578, 8.644], [8.564, 9.489, 8.732], [5.426, 1.963, 6.644], [7.273, 3.145, 10.221], [0.851, 4.261, 12.859], [9.339, 2.092, 8.372], [1.422, 2.11, 6.536], [8.844, 5.83, 5.77], [1.598, 0.598, 7.117], [6.13, 8.913, 10.12], [4.179, 2.284, 11.237], [5.859, 5.572, 14.331], [9.036, 8.365, 6.428], [1.599, 8.817, 12.919], [6.899, 2.22, 7.21], [0.508, 8.366, 14.11], [2.257, 0.732, 8.596], [5.285, 8.654, 11.499], [7.709, 9.44, 10.127], [7.51, 6.721, 7.864], [4.508, 1.939, 7.998], [8.569, 0.456, 6.475], [9.574, 8.607, 13.367], [9.03, 7.504, 12.267], [5.689, 4.797, 7.391], [1.273, 1.586, 13.577], [2.621, 10.382, 6.082], [6.006, 6.187, 8.163], [9.541, 4.578, 6.486], [8.461, 1.982, 6.991], [3.637, 8.55, 11.265], [6.036, 5.667, 9.706], [7.57, 0.364, 10.872], [9.264, 9.726, 7.265], [1.83, 2.954, 13.007], [2.804, 4.121, 15.481], [1.624, 3.633, 7.091], [2.587, 2.523, 11.597], [6.147, 4.217, 10.486], [5.227, 0.574, 5.829], [5.667, 7.16, 12.024], [0.638, 4.596, 6.226], [8.46, 8.314, 11.026], [5.017, 7.252, 7.442], [0.784, 8.91, 15.569], [2.912, 7.838, 12.557], [9.304, 4.631, 8.119], [4.519, 5.859, 5.293], [5.155, 7.275, 5.816], [0.322, 10.137, 7.31], [5.068, 2.131, 12.567], [5.506, 9.69, 12.7], [6.736, 7.377, 5.432], [10.21, 6.502, 11.742], [4.384, 8.617, 5.394], [4.37, 9.854, 7.94], [0.597, 6.682, 14.096], [9.866, 3.528, 10.568], [0.87, 5.855, 12.669], [8.979, 3.137, 5.969], [6.437, 7.29, 17.846], [10.008, 3.449, 9.004], [3.067, 3.572, 13.917], [7.958, 6.564, 13.036], [4.421, 2.48, 22.108], [2.471, 6.14, 19.502], [9.664, 1.07, 21.623], [4.423, 1.108, 23.583], [2.674, 3.598, 21.806], [0.875, -0.314, 19.758], [0.922, 2.484, 22.104], [7.934, 2.145, 19.925], [6.235, 0.83, 19.508], [5.537, 4.793, 18.248], [6.169, 1.07, 21.622], [4.419, 6.368, 23.554], [2.66, 1.961, 17.893], [0.854, 7.516, 19.947], [9.621, 9.947, 17.903], [2.676, 8.855, 21.794], [6.373, 6.121, 19.457], [6.085, 2.028, 17.909], [7.921, 3.929, 23.627], [0.853, 4.92, 19.812], [4.418, 3.926, 23.629], [0.924, 7.738, 22.075], [6.169, 5.076, 23.192], [9.67, 3.595, 21.812], [9.943, 2.132, 17.925], [4.427, 9.164, 23.613], [9.674, -0.186, 23.2], [0.821, 8.805, 18.282], [6.169, 3.596, 21.817], [0.923, 3.929, 23.621], [7.924, 7.735, 22.079], [4.435, 3.125, 18.085], [0.92, 6.368, 23.546], [6.167, 6.323, 21.6], [4.393, 2.291, 19.954], [9.678, 6.018, 19.387], [6.178, 8.853, 21.797], [2.673, 6.328, 21.596], [4.382, -0.286, 19.769], [6.161, 9.801, 18.073], [7.918, 1.11, 23.584], [0.925, 9.166, 23.613], [0.923, 1.109, 23.574], [9.637, 0.894, 19.477], [4.425, 7.736, 22.076], [7.918, 6.369, 23.555], [5.393, 3.512, 14.06], [4.441, 8.372, 16.326], [6.556, 9.735, 15.116], [7.987, 4.967, 19.429], [9.665, 6.325, 21.597], [7.928, 9.165, 23.618], [9.701, 7.432, 17.87], [1.518, 3.403, 16.106], [7.949, 10.148, 19.766], [2.673, 5.076, 23.185], [2.611, 9.837, 17.93], [7.918, 2.482, 22.11], [0.995, 2.216, 19.977], [7.948, 8.767, 18.303], [9.671, 5.076, 23.187], [2.245, 7.257, 17.874], [7.981, 7.504, 19.925], [6.176, -0.186, 23.201], [2.677, 1.072, 21.621], [0.983, 3.437, 18.27], [9.674, 8.853, 21.795], [2.677, -0.186, 23.199], [4.381, 7.25, 19.747], [2.625, 0.77, 19.537], [4.408, 8.792, 18.281], [2.888, 4.545, 18.379], [7.076, 0.738, 13.516], [1.621, 0.306, 11.588], [8.821, 1.928, 11.082], [4.884, 6.167, 16.316], [4.828, 9.392, 14.745], [10.076, 4.821, 17.678], [1.783, 0.864, 15.789], [3.845, 7.86, 13.833], [6.245, 4.628, 12.124], [6.726, 2.575, 14.848], [0.752, 6.248, 16.329], [8.688, 2.08, 12.826], [2.324, 6.375, 12.16], [10.236, 0.793, 10.807], [2.781, 5.692, 15.548], [3.807, 0.373, 14.965], [7.998, 3.349, 17.83], [4.324, 3.647, 15.978], [4.66, 3.54, 10.362]]}, "run_times": ["melt and quench of 2 cells with the learned potential PET-MAD, 64 runs (163 atoms): 3,437 to 7,328 s each on 4 vCPUs (AMD EPYC).", "r²SCAN relaxation, 128 runs (163 atoms): 124 to 927 s each on 16 vCPUs (AMD EPYC, Intel Xeon).", "HSE06 single point, 4 runs (163 atoms): 582 to 1,084 s each on 16 vCPUs (AMD EPYC, Intel Xeon)."]}